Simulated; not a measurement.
{"formula": "FeAu2CrS4", "space_group": "P-3m1", "property": "band gap and magnetic moments under pressure", "method": {"name": "r²SCAN, from cells of slightly less and more volume with the shape and atoms relaxed, at 0 K", "program": "dft", "known_error": "In our tests of r²SCAN on nine mostly stiff crystals without moments, the gap's dE/d ln V was on average 1.0 eV from the measured one and its dE/dP 7 meV per GPa, though a soft crystal's error per GPa can be many times that, and those tests say nothing of a magnet's slopes."}, "notes": ["The slopes leave out spin–orbit coupling, which can change them.", "The remaining notes are on the crystal's structure and ground state.", "r²SCAN's large moments can open a gap in a chalcogenide or pnictide of Fe, Co or Ni that is really a metal, as FeSe is, though a real gap may also be over twice as wide.", "r²SCAN can choose the wrong magnetic order, or give one to a crystal that really has none."], "caution": "The crystal's structure or ground state is in some doubt; see the notes after the results.", "values": {"gap_slope_with_pressure_meV_per_GPa": -54.9, "gap_slope_with_log_volume_eV": 4.44, "least_direct_gap_slope_with_log_volume_eV": 4.44, "log_moment_slope_with_log_volume": 0.65, "hydrostatic_bulk_modulus_GPa": 80.7}, "structure": {"cell": {"a": 3.422, "c": 14.234}, "sites": [["Fe", "1a", 0, 0, 0], ["Au", "2d", "1/3", "2/3", 0.245], ["Cr", "1b", 0, 0, 0.5], ["S", "2d", "1/3", "2/3", 0.0835], ["S", "2d", "1/3", "2/3", 0.4075]], "relaxed_in": "r²SCAN", "starting_structure": "a calculated one from the Open Quantum Materials Database"}, "ground_state": {"method": "r²SCAN", "program": "dft", "energy_above_hull_meV_per_atom": 35, "band_gap_eV": 0.43, "band_gap_with_spin_orbit_eV": 0.36, "magnetic_order": "antiferromagnetic"}, "notes_on_the_results": {"notes": ["With 2% less and more volume (steps of 0.02 in ln V), and the shape and atoms relaxed, in the same magnetic order, the pressure changes by +1.68 and −1.55 GPa, which is a bulk modulus of 80.7 GPa. Each 1% of volume changes a by 0.48% and c by 0.04%.", "The r²SCAN gap changes by −90 meV when squeezed and by +87 meV when stretched, so dE/d ln V is 4.44 eV and dE/dP is −54.9 meV per GPa.", "The gap stays direct, so the least direct gap has nearly the same slope.", "The integral of the spin density's size, which is 0.57 μB per atom, changes by −1.29% when squeezed and by +1.31% when stretched, so d ln m/d ln V is 0.65.", "The remaining notes are on the crystal's structure and ground state.", "In its magnetic order, a distortion strains the crystal by up to 0.3% and shifts atoms by up to 0.02 Å, which is averaged out in the structure that is given."]}, "run_times": {"this_property": ["r²SCAN relaxation in a fixed cell, 7 runs (16 atoms, 140 k-points, spin-polarised): from 15 s (2 steps) to 86 s (4 steps) on 16 vCPUs, summing to 3.7 min.", "r²SCAN single point with band energies, 3 runs (16 atoms, 140 k-points, bands at 40 k-points, spin-polarised): 12 to 24 s each on 16 vCPUs (AMD EPYC), summing to 49 s.", "Together these used 73 vCPU-minutes."]}}